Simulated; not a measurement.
{"formula": "Fr4BiSbCl12", "space_group": "P4/mmm", "property": "electric field gradients and quadrupole couplings", "method": {"name": "r²SCAN+rVV10", "program": "dft", "known_error": "In our tests on 74 crystals, 83 quadrupole couplings of various elements lay typically 10% from the measured ones, and within 25% four times in five, though small ones can be far off."}, "notes": ["The gradients are for atoms at rest. Vzz is the tensor's principal value of largest size. A coupling is the size of eQVzz/h, for the isotope's tabulated quadrupole moment Q (Stone, IAEA, INDC(NDS)-0833, 2021, and for Bi arXiv:2503.19488). A site's number counts its element's sites in the structure's order. The gradients are calculated with harder PAW data than usual, which can change the gradients at elements other than Bi by about a tenth.", "Spin–orbit coupling is left out, which can move the gradients at and beside Bi and Sb. In our tests it moved some heavy elements' by next to nothing, and Bi's in Bi₂Se₃ by over half.", "The remaining notes are on the crystal's structure and ground state.", "Nearly all the compounds of Fr from which the hull is built are copies of like elements' compounds, so a missing competing phase is likelier than usual."], "caution": "The crystal's structure or ground state is in some doubt; see the notes after the results.", "values": {"sites": {"Fr": {"Vzz_1e21_V_per_m2": -3.61, "asymmetry": 0.18}, "Bi": {"Vzz_1e21_V_per_m2": 3.16, "asymmetry": 0.0, "Vzz_axis": "along c (towards a neighbouring Cl)", "isotope": "209Bi", "quadrupole_coupling_size_MHz": 32.2, "highest_NQR_line_MHz": 5.37}, "Sb": {"Vzz_1e21_V_per_m2": -1.95, "asymmetry": 0.0, "isotope": "121Sb", "quadrupole_coupling_size_MHz": 25.7, "highest_NQR_line_MHz": 7.7}, "Cl1": {"Vzz_1e21_V_per_m2": 8.69, "asymmetry": 0.0, "isotope": "35Cl", "quadrupole_coupling_size_MHz": 17.2, "highest_NQR_line_MHz": 8.58}, "Cl2": {"Vzz_1e21_V_per_m2": 24.2, "asymmetry": 0.0, "isotope": "35Cl", "quadrupole_coupling_size_MHz": 47.8, "highest_NQR_line_MHz": 23.9}, "Cl3": {"Vzz_1e21_V_per_m2": 7.97, "asymmetry": 0.06, "isotope": "35Cl", "quadrupole_coupling_size_MHz": 15.7, "highest_NQR_line_MHz": 7.88}, "Cl4": {"Vzz_1e21_V_per_m2": 23.2, "asymmetry": 0.04, "isotope": "35Cl", "quadrupole_coupling_size_MHz": 45.9, "highest_NQR_line_MHz": 22.9}}}, "structure": {"cell": {"a": 7.519, "c": 10.264}, "sites": [["Fr", "4i", 0, 0.5, 0.2339], ["Bi", "1a", 0, 0, 0], ["Sb", "1d", 0.5, 0.5, 0.5], ["Cl", "2g", 0, 0, 0.2656], ["Cl", "2h", 0.5, 0.5, 0.2669], ["Cl", "4j", 0.2545, 0.2545, 0], ["Cl", "4k", 0.2738, 0.2738, 0.5]], "relaxed_in": "r²SCAN+rVV10", "starting_structure": "a guess, made by putting other elements into another crystal's structure, with its cell estimated from like compounds, by learned potentials and a fit to DFT's volumes"}, "ground_state": {"method": "r²SCAN+rVV10", "program": "dft", "energy_above_hull_meV_per_atom": 0, "magnetic_order": "none"}, "notes_on_the_results": {"notes": ["By Löwdin's projections, Bi's p orbital along the axis of Vzz holds 0.62 electrons, and the two across it 0.63 each on average. These counts move charge from anions to cations, so they compare only between sites with like neighbours, and to about 0.03 electron. In our tests an imbalance of under 0.2 electron followed the gradient poorly.", "The remaining notes are on the crystal's structure and ground state.", "Spin–orbit coupling narrows the gap in r²SCAN+rVV10 little, if at all. In our tests on such compounds of Pb, Bi or Po, that gap was typically 20 to 30% narrower than HSE06's, which may itself be too wide."]}, "run_times": {"this_property": ["r²SCAN+rVV10 single point with electric field gradients (18 atoms, 64 k-points, 800 eV cutoff): 1.9 min on 4 vCPUs (Intel Xeon).", "r²SCAN+rVV10 single point (18 atoms, 64 k-points): 67 s on 4 vCPUs (Intel Xeon).", "Together these used 12 vCPU-minutes."]}}